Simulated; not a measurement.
{"formula": "Ni4InSb", "space_group": "Cmcm", "property": "band gap", "method": {"name": "HSE06, without phonons or spin–orbit coupling", "program": "dft", "known_error": "In our tests HSE06 closed several narrow gaps, of up to 0.3 eV, and an optical one of 0.75 eV. A zero can also be false where the real crystal has a lower symmetry."}, "values": {"band_gap_eV": 0.0, "band_gap_with_spin_orbit_eV": null}, "structure": {"cell": {"a": 3.739, "b": 17.557, "c": 5.131}, "sites": [["Ni", "4a", 0, 0, 0], ["Ni", "4c", 0, 0.4298, 0.25], ["Ni", "8f", 0, 0.1418, 0.5144], ["In", "4c", 0, 0.2706, 0.25], ["Sb", "4c", 0, 0.5806, 0.25]], "relaxed_in": "r²SCAN", "starting_structure": "a calculated one from the Alexandria database"}, "ground_state": {"method": "r²SCAN", "program": "dft", "energy_above_hull_meV_per_atom": 27, "band_gap_eV": 0.0, "band_gap_with_spin_orbit_eV": 0.0, "magnetic_order": "none"}, "notes_on_the_results": {"notes": ["HSE06 with spin–orbit coupling wasn't run, since so plain a metal would have no gap with it either."]}, "run_times": {"this_property": ["HSE06 single point with band energies (12 atoms, 144 k-points, bands at 7 k-points): 4.2 min on 16 vCPUs (AMD EPYC)."]}}